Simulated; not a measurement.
{"formula": "MnB", "space_group": "Pnma", "property": "magnetic moments under pressure", "method": {"name": "r²SCAN, from cells of slightly less and more volume with the shape and atoms relaxed, at 0 K", "program": "dft", "known_error": "In our tests of r²SCAN on three strongly magnetic metals, the net moment's fall with pressure was within 12% of the measured one in two of them, but three times too small in YFe₂, and in 29 crystals whose d ln m/d ln V was 1 or more, another meta-GGA found no magnetic order in half, and typically differed by a factor of two in the rest."}, "notes": ["r²SCAN can give V, Cr or Mn moments that are too large, or that the real metal lacks, and may then make it far too soft. In one test, on ten metals in which a third or more of the atoms were of those elements and had at least 1 μB, three bulk moduli were 24 to 43% below the measured ones, and the rest within 18%.", "The remaining notes are on the crystal's structure and ground state.", "r²SCAN can give a metal moments that are too large, or that the real one lacks, and can choose the wrong order."], "values": {"log_moment_slope_with_log_volume": 0.85, "hydrostatic_bulk_modulus_GPa": 268}, "structure": {"cell": {"a": 5.485, "b": 2.956, "c": 4.106}, "sites": [["Mn", "4c", 0.1749, 0.25, 0.1223], ["B", "4c", 0.0339, 0.25, 0.6162]], "relaxed_in": "r²SCAN", "starting_structure": "a measured one from the Crystallography Open Database"}, "ground_state": {"method": "r²SCAN", "program": "dft", "energy_above_hull_meV_per_atom": 0, "magnetic_order": "ferromagnetic"}, "notes_on_the_results": {"notes": ["With 2% less and more volume (steps of 0.02 in ln V), and the shape and atoms relaxed, in the same magnetic order, the pressure changes by +5.62 and −5.09 GPa, which is a bulk modulus of 268 GPa. Each 1% of volume changes a by 0.43%, b by 0.26% and c by 0.31%.", "The integral of the spin density's size, which is 1.24 μB per atom, changes by −1.66% when squeezed and by +1.75% when stretched, so d ln m/d ln V is 0.85. The net moment changes by −0.021 and +0.023 μB per formula unit."]}, "run_times": {"this_property": ["r²SCAN relaxation in a fixed cell, 6 runs (8 atoms, 1,296 k-points, spin-polarised): from 29 s (3 steps) to 88 s (4 steps) on 16 vCPUs, summing to 6.1 min."]}}